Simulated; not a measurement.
{"formula": "Pd(NO3)2", "space_group": "P2_1/c", "property": "large polarons", "method": {"name": "r²SCAN+rVV10, by Fröhlich's model and Feynman's solution of it, from the band masses, the Born charges and the vibrations at Γ, with the response to a field in r²SCAN", "program": "dft", "known_error": "In our tests on six simple semiconductors and halides, the electrons' coupling lay within 20% of the value that follows from measurements in five (listed by Devreese, arXiv:cond-mat/0004497) and was half of it in CuCl (whose measured phonon we took from memory), and holes, edges of d or f bands and compounds of Pb, Bi or Po weren't tested."}, "notes": ["Masses are in electron masses, at the polar phonons' energy from each band edge, and α is the Fröhlich coupling. The model leaves out short-range forces, which can trap a carrier whatever its α.", "Here k is in the reciprocal vectors of the cell that is given.", "The remaining notes are on the crystal's structure and ground state.", "In our tests on compounds of Rh, Ir, Pd, Pt or Au with oxygen or a halogen, the gap in r²SCAN+rVV10 was typically 30 to 50% narrower than HSE06's, which may itself be too wide."], "structure": {"cell": {"a": 4.61, "b": 5.93, "c": 8.138, "beta": 108.53}, "sites": [["Pd", "2a", 0, 0, 0], ["N", "4e", 0.2939, 0.1848, 0.328], ["O", "4e", 0.031, 0.1935, 0.2099], ["O", "4e", 0.3315, 0.1919, 0.9614], ["O", "4e", 0.5015, 0.0684, 0.3171]], "relaxed_in": "r²SCAN+rVV10", "starting_structure": "a calculated one from the Materials Project"}, "values": {"electron_frohlich_coupling": 2.97, "electron_polaron_binding_meV": null, "electron_polaron_mass_m_e": null, "hole_frohlich_coupling": null, "hole_polaron_binding_meV": null, "hole_polaron_mass_m_e": null, "mean_longitudinal_polar_phonon_meV": 86}, "ground_state": {"method": "r²SCAN+rVV10", "program": "dft", "energy_above_hull_meV_per_atom": 0, "magnetic_order": "none"}, "notes_on_the_results": {"notes": ["ε∞ is 3.79 and ε₀ is 4.95, and 1/ε∞ − 1/ε₀, as a mean over directions, is 0.0599. The longitudinal polar modes that screen most lie between 30 and 193 meV. One mean stands for them only roughly.", "Electrons, at the zone-boundary point k = (0.5, 0, 0): the conductivity mass is 12, and α uses ⟨√m⟩² = 15. Summed over the polar modes, α is 2.97, and with a mean phonon of 88 meV the length √(ħ/2mω) is 1.7 Å. The polaron is bound by 271 meV, and its mass is 28. With the band's anisotropy, the coupling is taken to add to the polaron's mass as α = 3.87 would in a round band. By direction and band, the masses run from about 6.5 to 90 or more, so one mass stands for them only roughly. The polaron's binding and mass count as no value, and α is rough, since the length is too short for a model that treats the crystal as a continuum.", "Holes, at Γ: the conductivity mass is 4.4, and α uses ⟨√m⟩² = 6.0. Summed over the polar modes, α is 1.93, and with a mean phonon of 88 meV the length √(ħ/2mω) is 2.7 Å. The polaron is bound by 174 meV, and its mass is 7.2. With the band's anisotropy, the coupling is taken to add to the polaron's mass as α = 2.43 would in a round band. By direction and band, the masses run from about 2.3 to 53 or more, so one mass stands for them only roughly. The polaron's binding and mass are unsure, and α is rough, since the length is too short for a model that treats the crystal as a continuum. None of these numbers for the holes counts as a value, since in r²SCAN+rVV10 another valley at the zone-boundary point k = (0.5, 0, 0), or a flat stretch of the band, lies within 0.05 eV of their edge, and the model leaves that out."]}, "run_times": {"this_property": ["r²SCAN+rVV10 finite-difference Γ-point phonons with their ground state (18 atoms, 72 k-points): 1.8 min on 16 vCPUs (AMD EPYC).", "r²SCAN DFPT permittivity and Born charges with their ground state (18 atoms, 72 k-points, 72-point k-mesh for the density and further k-points of its own for the field's response): 14 s on 16 vCPUs (AMD EPYC).", "r²SCAN+rVV10 single point with band energies, 2 runs (18 atoms, 54 k-points, bands at 105 k-points): 8 to 9 s each on 16 vCPUs (AMD EPYC).", "r²SCAN+rVV10 single point with band energies, 4 runs (18 atoms, 54 k-points): from 8 s to 9 s (both of those: bands at 10 k-points) on 4 vCPUs (AMD EPYC), summing to 33 s.", "Together these used 40 vCPU-minutes."]}}